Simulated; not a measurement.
{"formula": "Ir2Ga9", "space_group": "P2_1/c", "property": "Mössbauer parameters", "of": {"nucleus": "193Ir"}, "method": {"name": "r²SCAN", "program": "dft", "known_error": "These runs use's own PAW data, which differ from the ground state's."}, "notes": ["Spin–orbit coupling is left out, which can move the gradients at and beside Ir. In our tests it moved some heavy elements' by next to nothing, and Bi's in Bi₂Se₃ by over half."], "values": {"sites": {"Ir": {"isomer_shift_mm_per_s": -0.23, "quadrupole_splitting_mm_per_s": 0.75, "Vzz_1e21_V_per_m2": 4.42, "asymmetry": 0.79, "Vzz_axis": "at 55° to its shortest bond (to Ga)"}}}, "structure": {"cell": {"a": 6.424, "b": 6.394, "c": 8.815, "beta": 93.1}, "sites": [["Ir", "4e", 0.2609, 0.1296, 0.8319], ["Ga", "2a", 0, 0, 0], ["Ga", "4e", 0.102, 0.7104, 0.2197], ["Ga", "4e", 0.2187, 0.1025, 0.5425], ["Ga", "4e", 0.39, 0.6939, 0.4976], ["Ga", "4e", 0.3953, 0.0037, 0.2724]], "relaxed_in": "r²SCAN", "starting_structure": "a calculated one from the Materials Project"}, "ground_state": {"method": "r²SCAN", "program": "dft", "energy_above_hull_meV_per_atom": 1, "magnetic_order": "none"}, "notes_on_the_results": {"notes": ["The parameters are for atoms at rest. Velocities are for the γ ray of 73 keV. The splitting has the sign of eQVzz, for the ground level's tabulated quadrupole moment Q of +751 mb (Stone, IAEA, INDC(NDS)-0833, 2021).", "By Löwdin's projections in the DFT code, Ir's d orbitals hold 8.08 electrons, and dxy + dx²−y² − (dxz + dyz)/2 − dz² is +0.01, with z along the axis of Vzz. These counts move charge from anions to cations, so they compare only between sites with like neighbours, and to about 0.03 electron. A positive imbalance makes Vzz more positive, but uneven p orbitals, which aren't counted, often outweigh it.", "The isomer shift is against Ir metal, from the density at the nucleus by a straight line that is fitted to the measured shifts of 7 sites. So few sites make the known error itself unsure, and five of them are complex ions, which we calculated in salts of our own choice."]}, "run_times": {"this_property": ["r²SCAN single point with electric field gradients (22 atoms, 540 k-points): 46 s on 16 vCPUs (Intel Xeon).", "r²SCAN single point with electric field gradients on a coarser k-mesh as a check (22 atoms, 240 k-points): 1.7 min on 4 vCPUs (Intel Xeon).", "r²SCAN single point (22 atoms, 240 k-points): 64 s on 16 vCPUs (AMD EPYC).", "Together these used 36 vCPU-minutes."]}}